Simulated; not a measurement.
{"formula": "SrIr2As2", "space_group": "I4/mmm", "property": "electron–phonon coupling and superconductivity", "method": {"name": "An attempt at harmonic phonons and their coupling to the electrons by linear response in PBEsol, with spin–orbit coupling", "program": "dft", "known_error": "In our tests on 11 heavy superconductors it gave 0.4 to 3.4 times the measured transition temperatures, and typically 0.8 times."}, "notes": ["The second relaxation has no spin–orbit coupling.", "It's in PBEsol since we don't run r²SCAN's linear response with spin–orbit coupling."], "values": {"electron_phonon_coupling_lambda": null, "superconducting_temperature_K": null}, "structure": {"cell": {"a": 4.056, "c": 12.282}, "sites": [["Sr", "2a", 0, 0, 0], ["Ir", "4d", 0, 0.5, 0.25], ["As", "4e", 0, 0, 0.3634]], "relaxed_in": "r²SCAN", "starting_structure": "a calculated one from the Materials Cloud three-dimensional crystals database, as copied in the data set Massive Atomic Diversity"}, "ground_state": {"method": "r²SCAN", "program": "dft", "energy_above_hull_meV_per_atom": 29, "magnetic_order": "none"}, "notes_on_the_results": {"notes": ["No value is given. In PBEsol it has an imaginary harmonic phonon, of 3.0i meV at q = (0.5, 0.5, 0) in the reciprocal axes of the cell that is given. The crystal may distort, or be held by its atoms' own motion, or the functional may be wrong. A mode this small can also come from too few k-points. In that phonon, Ir has 63% of the atoms' mean square displacement and As 37%. That displacement is 63% along c and 37% in the plane of a and b. Of the mean square motion between Ir and its nearest neighbours (As), 1% is along the bonds and the rest across them. For the linear response, the crystal was first relaxed again in PBEsol, where its volume is 2.9% smaller.", "The remaining notes are on the crystal's structure and ground state.", "The crystal lies 29 meV per atom above another structure of this formula, one built by analogy with a form of SrIr₂P₂, in space group P3_221."]}, "run_times": {"this_property": ["PBEsol single point, 2 runs (5 atoms): 4 s (100 k-points) and 7 s (864 k-points) on 4 vCPUs (AMD EPYC).", "PBEsol relaxation (5 atoms, 400 k-points, 6 steps): 9 s on 4 vCPUs (AMD EPYC).", "PBEsol+SOC DFPT electron–phonon coupling with its ground state, Boltzmann resistivity and Eliashberg equations, stopped early after an imaginary phonon (5 atoms, 432 k-points, 16-point q-mesh): 3.7 min on 60 vCPUs (AMD EPYC).", "Together these used 3.7 vCPU-hours."]}}